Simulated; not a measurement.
{"formula": "TlPbUCl6", "space_group": "P-31c", "property": "band gap", "method": {"name": "HSE06, without phonons or spin–orbit coupling", "program": "dft", "known_error": "We have no test on such magnets, and in our tests on four magnetic dioxides of actinides HSE06 missed the measured gap by 0.3 eV on average."}, "notes": ["Spin–orbit coupling, which is left out, may narrow this gap.", "In our tests on 186 insulators with lead, it took 0.3 eV off the gap in the median, and up to 1.4.", "The remaining notes are on the crystal's structure and ground state.", "The ground state's moments on uranium are the spins alone, without the orbital moments that spin–orbit coupling brings. The real moments on uranium, and their order, may be quite different, or they may vanish.", "r²SCAN+U can choose the wrong magnetic order, or give one to a crystal that really has none."], "caution": "The crystal's structure or ground state is in some doubt; see the notes after the results.", "values": {"band_gap_eV": 2.79, "gap_type": "direct", "valence_top_at": "Γ", "conduction_bottom_at": "Γ", "least_direct_gap_eV": 2.79, "band_gap_with_spin_orbit_eV": null, "sizes_of_the_largest_moments_within_atomic_spheres_μB": {"U": 2.72}}, "structure": {"cell": {"a": 7.464, "c": 13.159}, "sites": [["Tl", "2b", 0, 0, 0], ["Pb", "2c", "1/3", "2/3", 0.25], ["U", "2d", "2/3", "1/3", 0.25], ["Cl", "12i", 0.0125, 0.3707, 0.6324]], "relaxed_in": "r²SCAN+U (U = 1 eV on uranium)", "starting_structure": "a calculated one from the Alexandria database"}, "ground_state": {"method": "r²SCAN+U", "program": "dft", "energy_above_hull_meV_per_atom": 54, "band_gap_eV": 2.24, "band_gap_with_spin_orbit_eV": 1.26, "magnetic_order": "ferromagnetic", "kind_of_order_is_decided_in_this_method": false}, "notes_on_the_results": {"notes": ["Both edges belong to the majority spin.", "HSE06 with spin–orbit coupling isn't set up here for magnets. The change that the coupling makes in r²SCAN+U would leave a gap of 1.81 eV, but what it does to this partly filled shell there needn't hold in HSE06.", "The remaining notes are on the crystal's structure and ground state.", "The magnetic order is undecided, since the lowest states are too close to rank with confidence. The spins lie 7.5 Å or more apart and hardly couple, so they would be paramagnetic at all but the lowest temperatures.", "The gap depends on the order: in r²SCAN+U and on the same k-points, another state, with opposed spins and no net moment, has a gap that is 0.05 eV wider."]}, "run_times": {"this_property": ["HSE06 single point with band energies (18 atoms, 18 k-points, bands at 4 k-points, spin-polarised): 7.5 min on 16 vCPUs (AMD EPYC).", "HSE06 single point with band energies (18 atoms, 18 k-points, bands at 4 k-points, spin-polarised): 9.7 min on 32 vCPUs (Intel Xeon).", "PBEsol+U single point, 5 runs (18 atoms, 2×2×2 k-mesh, spin-polarised): 11 s to 4.4 min each on 4 vCPUs (AMD EPYC), summing to 11 min.", "PBEsol+U search for the lowest filling of the orbitals (18 atoms, 2×2×2 k-mesh, spin-polarised, light settings): 8.9 min on 4 vCPUs (AMD EPYC).", "Together these used 8.5 vCPU-hours."]}}